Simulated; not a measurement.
{"formula": "Ba2Mg16Ga", "space_group": "R3m", "property": "electric field gradients and quadrupole couplings", "method": {"name": "r²SCAN", "program": "dft", "known_error": "In our tests on 74 crystals, 83 quadrupole couplings of various elements lay typically 10% from the measured ones, and within 25% four times in five, though small ones can be far off."}, "notes": ["The gradients are for atoms at rest. Vzz is the tensor's principal value of largest size. A coupling is the size of eQVzz/h, for the isotope's tabulated quadrupole moment Q (Stone, IAEA, INDC(NDS)-0833, 2021). A site's number counts its element's sites in the structure's order."], "caution": "Some of these results are doubtful; see the notes after them.", "values": {"sites": {"Ba1": {"Vzz_1e21_V_per_m2": -1.11, "asymmetry": 0.0, "isotope": "137Ba", "quadrupole_coupling_size_MHz": 6.35, "highest_NQR_line_MHz": 3.17}, "Ba2": {"Vzz_1e21_V_per_m2": null}, "Mg1": {"Vzz_1e21_V_per_m2": -0.46, "asymmetry": 0.0, "isotope": "25Mg", "quadrupole_coupling_size_MHz": 2.21, "highest_NQR_line_MHz": 0.664}, "Mg2": {"Vzz_1e21_V_per_m2": -0.59, "asymmetry": 0.83, "isotope": "25Mg", "quadrupole_coupling_size_MHz": 2.86, "highest_NQR_line_MHz": 0.779}, "Mg3": {"Vzz_1e21_V_per_m2": 0.69, "asymmetry": 0.98, "isotope": "25Mg", "quadrupole_coupling_size_MHz": 3.3, "highest_NQR_line_MHz": 0.877}, "Mg4": {"Vzz_1e21_V_per_m2": -0.53, "asymmetry": 0.81, "isotope": "25Mg", "quadrupole_coupling_size_MHz": 2.53, "highest_NQR_line_MHz": 0.69}, "Mg5": {"Vzz_1e21_V_per_m2": 0.94, "asymmetry": 0.51, "isotope": "25Mg", "quadrupole_coupling_size_MHz": 4.51, "highest_NQR_line_MHz": 1.29}, "Ga": {"Vzz_1e21_V_per_m2": -3.41, "asymmetry": 0.0, "Vzz_axis": "along c (towards a neighbouring Mg)", "isotope": "69Ga", "quadrupole_coupling_size_MHz": 14.1, "highest_NQR_line_MHz": 7.06}}}, "structure": {"cell": {"a": 10.536, "c": 15.448}, "sites": [["Ba", "3a", 0, 0, 0], ["Ba", "3a", 0, 0, 0.3315], ["Mg", "3a", 0, 0, 0.5825], ["Mg", "9b", 0.1675, 0.8325, 0.1551], ["Mg", "9b", 0.1652, 0.8348, 0.8447], ["Mg", "9b", 0.1686, 0.8314, 0.5001], ["Mg", "18c", 0.0001, 0.2918, 0.6668], ["Ga", "3a", 0, 0, 0.77]], "relaxed_in": "r²SCAN", "starting_structure": "a calculated one from the Alexandria database"}, "ground_state": {"method": "r²SCAN", "program": "dft", "energy_above_hull_meV_per_atom": 28, "magnetic_order": "none"}, "notes_on_the_results": {"notes": ["In 10²¹ V/m², Vzz comes out as +0.05 (asymmetry 0.00) at Ba2. That isn't given as a value, since it changes much with the k-points.", "At Ga, a coarser mesh of k-points changes the gradient by 5%.", "By Löwdin's projections, Ga's p orbital along the axis of Vzz holds 1.16 electrons, and the two across it 1.16 each on average. These counts move charge from anions to cations, so they compare only between sites with like neighbours, and to about 0.03 electron. In our tests an imbalance of under 0.2 electron followed the gradient poorly.", "At Ba1, Mg1, Mg2, Mg3, Mg4 and Mg5, a coarser mesh of k-points may change the gradient by up to a quarter, or by 0.04 × 10²¹ V/m² where it is small.", "Where the asymmetry is near 1, Vzz's sign and axis say little."]}, "run_times": {"this_property": ["r²SCAN single point with electric field gradients, 2 runs (19 atoms): 19 s (200 k-points) and 32 s (500 k-points) on 16 vCPUs (AMD EPYC).", "r²SCAN single point (19 atoms, 200 k-points): 30 s on 16 vCPUs (AMD EPYC).", "Together these used 22 vCPU-minutes."]}}